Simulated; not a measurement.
{"formula": "Ti2AlC", "space_group": "P6_3/mmc", "property": "electron–phonon coupling and superconductivity", "method": {"name": "Harmonic phonons and their coupling to the electrons by linear response in r²SCAN, without spin–orbit coupling, and then the isotropic Eliashberg equations, with an assumed μ* of 0.13, the conventional value (arXiv:cond-mat/9604124), which we take at the phonons' root mean square energy", "program": "dft", "known_error": "In our tests on 39 superconductors it gave 0.3 to 5.5 times the measured transition temperature, and typically 1.3 times, on 20 its λ was typically 1.5 times the value inferred from experiment, and a few metals that hardly superconduct, or don't, got transitions of up to 12 K."}, "notes": ["The mesh of phonons stands for a supercell 12 Å wide. The electrons' smearing of 0.4 eV, with which the phonons were calculated, can hide a weak charge-density wave.", "A transition temperature of zero means that none was found down to 0.1 K."], "values": {"electron_phonon_coupling_lambda": 0.16, "lambda_by_the_element_that_moves": {"Ti": 0.09, "Al": 0.05, "C": 0.03}, "three_lowest_branches_share_of_lambda_percent": 14, "most_strongly_coupled_share_of_the_zone_that_gives_half_of_lambda_percent": 38, "superconducting_temperature_K": 0.0, "superconducting_temperature_at_other_mu_star_K": {"0.10": 0, "0.16": 0}, "superconducting_temperature_anisotropic_K": 0.0, "sommerfeld_coefficient_with_phonon_enhancement_mJ_per_K2_per_mol_of_formula_units": 3.3, "states_of_both_spins_at_fermi_level_per_eV_per_atom": 0.3, "plasma_energy_eV": 4.0, "root_mean_square_fermi_speed_1e6_m_per_s": 0.52, "coupling_weighted_logarithmic_mean_phonon_energy_meV": 35, "coupling_weighted_root_mean_square_phonon_energy_meV": 43, "lambda_times_mean_square_phonon_energy_meV2": 290, "phonon_energy_below_which_half_of_lambda_lies_meV": 34, "highest_phonon_energy_meV": 85}, "measured": ["The measured resistivity is 36 μΩ cm, at room temperature (quoted on the web site research.coe.drexel.edu).", "A measured resistivity includes scattering by defects, and in a magnet by spins.", "Measured: Sommerfeld coefficient 1.15 mJ/(K²·mol of atoms) (MAX phase, low-temperature heat capacity)."], "structure": {"cell": {"a": 3.055, "c": 13.717}, "sites": [["Ti", "4f", "1/3", "2/3", 0.5834], ["Al", "2c", "1/3", "2/3", 0.25], ["C", "2a", 0, 0, 0]], "relaxed_in": "r²SCAN", "starting_structure": "a calculated one from the Materials Project"}, "ground_state": {"method": "r²SCAN", "program": "dft", "energy_above_hull_meV_per_atom": 0, "magnetic_order": "none"}, "notes_on_the_results": {"notes": ["With an eighth of the points on the mesh for the Fermi surface, λ comes out 2% higher. The full mesh's density of states is within 3% of the converged one. The phonons' own mesh wasn't refined. The phonons were calculated directly at only some of the wavevectors that would double the primitive cell, so an instability there could be missed. They are only interpolated at q = (0, 0, 0.5) and q = (0.5, 0, 0.5) in the reciprocal axes of the cell that is given."]}, "run_times": {"this_property": ["r²SCAN single point, 2 runs (8 atoms): 5 s (128 k-points) and 9 s (1,024 k-points) on 4 vCPUs.", "r²SCAN relaxation (8 atoms, 432 k-points, 4 steps): 20 s on 4 vCPUs (AMD EPYC).", "r²SCAN DFPT electron–phonon coupling with its ground state, Boltzmann resistivity and Eliashberg equations (8 atoms, 432 k-points, 16-point q-mesh, 8,192-point fine k- and q-mesh): 20 min on 60 vCPUs (Intel Xeon).", "Together these used 20 vCPU-hours."]}}